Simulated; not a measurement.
{"formula": "BaSr6Ca8", "space_group": "R-3", "property": "magnetic moments under pressure", "method": {"name": "r²SCAN, from cells of slightly less and more volume with the shape and atoms relaxed, at 0 K", "program": "dft", "known_error": "In our tests of r²SCAN on three strongly magnetic metals, the net moment's fall with pressure was within 12% of the measured one in two of them, but three times too small in YFe₂, and in 29 crystals whose d ln m/d ln V was 1 or more, another meta-GGA found no magnetic order in half, and typically differed by a factor of two in the rest."}, "caution": "Some of these results are doubtful; see the notes after them.", "values": {"log_moment_slope_with_log_volume": null, "hydrostatic_bulk_modulus_GPa": null}, "structure": {"cell": {"a": 7.178, "c": 50.69}, "sites": [["Ba", "3a", 0, 0, 0], ["Sr", "18f", 0.0002, 0.3373, 0.0692], ["Ca", "6c", 0, 0, 0.3332], ["Ca", "18f", 0.0006, 0.6657, 0.1359]], "relaxed_in": "r²SCAN", "starting_structure": "a calculated one from the Alexandria database"}, "ground_state": {"method": "r²SCAN", "program": "dft", "energy_above_hull_meV_per_atom": 26, "magnetic_order": "antiferromagnetic"}, "notes_on_the_results": {"notes": ["Under pressure the cell's shape doesn't follow smoothly, so the numbers that follow may be far off, and don't count as results. With 2% less and more volume (steps of 0.02 in ln V), and the shape and atoms relaxed, in the same magnetic order, the pressure changes by +0.29 and −0.30 GPa, which is a bulk modulus of 14.7 GPa. Each 1% of volume changes a by 0.31% and c by 0.39%. The integral of the spin density's size, which is 0.50 μB per atom, changes by +0.12% when squeezed and by +5.29% when stretched. Those make no single slope, as where the spin state changes. The squeezed side alone gives a d ln m/d ln V of −0.06 and the stretched side 2.64, and neither counts as a result.", "Its elastic constants didn't settle whether the structure is mechanically stable, and these results are for it with its symmetry kept.", "The remaining notes are on the crystal's structure and ground state.", "Only some starts reach its moments, and DFT often gives such a metal moments that the real one lacks, so this one's may not be real."]}, "run_times": {"this_property": ["r²SCAN relaxation in a fixed cell, 7 runs (30 atoms, 98 k-points, spin-polarised): from 4.7 min (1 step) to 12 min (3 steps) on 16 vCPUs (Intel Xeon), summing to 51 min."]}}